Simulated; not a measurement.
{"formula": "BaSnO3", "space_group": "Pm-3m", "property": "an insulator's optical gap, which is its quasiparticle gap less the exciton's binding", "method": {"name": "G₀W₀ with the Wannier–Mott model, starting from the crystal as relaxed in r²SCAN", "program": "dft", "as_run": ["Optical gap by G₀W₀, with the Wannier–Mott model in place of the Bethe–Salpeter equation, in the DFT code, from r²SCAN's states on its structure from r²SCAN. Spin–orbit coupling, phonons and the ions' screening are left out."], "by_quantity": ["optical gap: G₀W₀ and the Wannier–Mott model, for the lowest exciton, which may be dark or indirect; estimated for the indirect exciton, with the direct one at 3.32 eV, and with the binding by the Wannier–Mott model"], "in_general": "The lowest singlet exciton's binding energy is taken off G₀W₀'s gap from r²SCAN, which copper can make 1 eV too low. Spin–orbit coupling, phonons and the ions' screening are left out. The result missed 45 measured optical gaps above 3 eV by 0.4 eV on average, against HSE06's 0.8. It was 0.3 eV too high in d⁰ and f⁰ oxides under 5 eV, probably partly because our basis is incomplete, and averaged 0.3 too low above 5 eV. The DFT code calculates the quasiparticle levels and solves the equation. Our own scripts extrapolate both in k-points and basis, subtract the binding from the gap, and use the Wannier–Mott formula for an exciton that is too wide.", "caveats": ["No parameter was fitted to measurement, but r²SCAN is G₀W₀'s usual start here because it came nearest to measured gaps in tests, which may have included this crystal."]}, "notes": ["Optical gap by G₀W₀, with the Wannier–Mott model in place of the Bethe–Salpeter equation, in the DFT code, from r²SCAN's states on its structure from r²SCAN. Spin–orbit coupling, phonons and the ions' screening are left out."], "structure": {"cell": {"a": 4.131}, "sites": [["Ba", "1a", 0, 0, 0], ["Sn", "1b", 0.5, 0.5, 0.5], ["O", "3c", 0, 0.5, 0.5]], "relaxed_in": "r²SCAN", "starting_structure": "a measured one from the Crystallography Open Database"}, "values": {"optical_gap_by_G₀W₀_and_the_Wannier–Mott_model_in_eV": "2.86 (estimated for the indirect exciton, with the direct one at 3.32 eV, and with the binding by the Wannier–Mott model)", "energy_of_the_lowest_direct_exciton_by_G₀W₀_and_the_Wannier–Mott_model_in_eV": 3.32, "excess_of_the_least_direct_gap_over_the_band_gap_by_G₀W₀_before_the_exciton_in_eV": 0.46, "binding_energy_of_the_exciton_that_the_optical_gap_counts_in_eV": "0.11 (by the Wannier–Mott model)", "band_gap_by_G₀W₀_before_the_exciton_in_eV": 2.97, "is_found_to_have_a_dark_or_weak_lowest_exciton_with_no_bright_line_within_0.4_eV_(counted_as_no_if_its_brightness_isn't_calculated)": false}, "notes_on_the_results": {"notes": ["Band gap by G₀W₀: 2.97 eV, indirect, from R to Γ. The least direct gap is 3.43 eV, at Γ.", "The bands' curvature at r²SCAN's least direct gap suggests an exciton with a radius of 15 Å, too wide for the equation's k-meshes, so the equation wasn't tried. The Wannier–Mott model stands in, with r²SCAN's masses and an electronic permittivity of 4.35 by perturbation theory. It gives a binding energy of 0.11 eV. The exciton's brightness isn't calculated.", "Optical gap: 2.86 eV, with a numerical error of about 0.09 eV. That is an estimate of the indirect exciton's energy. Only the direct exciton is calculated, which lies at 3.32 eV, and the indirect one is taken to be bound as strongly. Light makes an indirect exciton only with a phonon, so absorption begins weakly.", "Spin–orbit coupling changes r²SCAN's gap by under 0.02 eV, which isn't included."], "on_the_method": {"caveats": ["The bands' curvature at r²SCAN's least direct gap suggests an exciton with a radius of 15 Å, too wide for the equation's k-meshes, so the equation wasn't tried. The Wannier–Mott model stands in, with r²SCAN's masses and an electronic permittivity of 4.35 by perturbation theory. It gives a binding energy of 0.11 eV.", "Optical gap: 2.86 eV, with a numerical error of about 0.09 eV. That is an estimate of the indirect exciton's energy."], "uncertainty_of_the_calculation": {"optical gap": "0.09 eV"}}}, "run_times": {"this_calculation": ["G₀W₀@r²SCAN quasiparticle energies with their ground state, 6 runs (5 atoms): from 12 s (2×2×2 k-mesh, 181 bands, 100 eV screening cutoff) to 10 min (2×2×2 k-mesh, 1,306 bands, 400 eV screening cutoff) on 4 vCPUs (Intel Xeon), summing to 17 min.", "r²SCAN single point with band energies, 2 runs (5 atoms): 2 s (128 k-points, bands at 10 k-points) and 5 s (9×9×9 k-mesh, bands at 53 k-points) on 4 vCPUs (Intel Xeon).", "r²SCAN DFPT permittivity and Born charges with their ground state (5 atoms, 500 k-points, 600-point k-mesh for the field's response in a reduced basis, 1,960-point k-mesh for the sum of the electric susceptibility): 4.3 min on 4 vCPUs (Intel Xeon).", "r²SCAN+SOC single point with band energies (5 atoms, 128 k-points, with a search for the band edges over many further k-points): 32 s on 4 vCPUs (Intel Xeon).", "Together these used 87 vCPU-minutes."]}}